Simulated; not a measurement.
{"fragment": "CF3CHO", "formula": "C2HOF3", "face": "Ru(0001)", "about": "Part of a network of reactions for the thermal atomic layer deposition of Ru on itself. The slab was cut from the crystal at rev-vdW-DF2's lattice (a = 2.711, c = 4.276 Å), and is 6.4 Å thick, with its lowest 50% of atoms held. In rev-vdW-DF2's tests of this slab with Cl, CO and an adatom, a finer k-mesh than the energies' moved an energy of adsorption by up to 0.01 eV (0.5%), a wider cell (where the site was the same) by 0.01 eV (0.6%), and more held layers by 0.07 eV (3.3%), where the percentages are of those energies' mean size.", "method": "Plane-wave PAW DFT. rev-vdW-DF2 made the structures and vibrations, from starts that learned potentials proposed, and r²SCAN+rVV10, optB88-vdW and RPBE are single points on those structures. optB88-vdW is close kin to rev-vdW-DF2, so their agreement shows little, and RPBE has no dispersion, so it binds large fragments too weakly. A star marks what is adsorbed. Each fragment is alone in its cell on a clean face, where a film that grows is crowded and rough. Energies are electronic, with no zero-point energy unless they say so. The slab is Ru64, with its lowest 32 atoms held, in a cell of 1.02 nm² by 25 Å, with a dipole correction. Its k-mesh is 2×2 shifted for structures and 3×3 shifted for energies, which are extrapolated from a Gaussian smearing of 0.2 eV. Each energy had a search for lower electronic states. rev-vdW-DF2's also tested for a magnet, and the other methods have spin only where it found one. Free molecules and solids were relaxed in rev-vdW-DF2 too, in cells and meshes of their own, and each method has one cutoff for them and the slab. Atoms count as bonded within 1.22 times the sum of their covalent radii plus 0.1 Å, and hollows of different stacking aren't told apart. Wavenumbers are with the slab held still, so by the reduced mass the stretch of a bond to one of its atoms is too low, by up to about half where that atom is much the lighter.", "search": "The learned potential PET-MAD relaxed 112 starts, which were made by docking it at random sites. It then tried 96 changes to the lowest. Another learned potential relaxed 144 more starts. DFT relaxed 5 of the proposed structures.", "known_errors": ["Against 9 binding energies of H, O and small molecules on Ru, Rh and Ir, derived from measurements, the mean absolute error was 0.33 eV (29% of the mean size) in rev-vdW-DF2, 0.49 (43%) in r²SCAN+rVV10, 0.33 (29%) in optB88-vdW and 0.29 (25%) in RPBE. In rev-vdW-DF2, all of them were too strong. RPBE's error is mostly that of NH₃ and two alkanes, which it binds too weakly or not at all. In rev-vdW-DF2, 7 differences between them of over 0.2 eV (0.61 on average) were 25% off, and 100% had the right sign. So rev-vdW-DF2 missed our pass mark (0.2 eV and 25%, with differences under 50% off and 85% right in sign). Trends between faces are barely tested. No measured case had a halogen, a precursor or a large ligand, or was on Mo or a compound.", "A random 75 early fragments were searched again, about three times as hard and from another seed. In rev-vdW-DF2 that found a state over 0.1 eV lower (3% of a mean formation energy) in 6 of them, by at most 0.8 eV. The larger ones among them had had about 50 to 65 starts on PET-MAD, where later ones have 112."], "adsorption_energy_eV": {"reaction": "CF3CHO(g) → CF3CHO*", "rev-vdW-DF2": -1.59, "r²SCAN+rVV10": -1.94, "optB88-vdW": -1.62, "RPBE": -0.44, "range": "1.50 eV, 107% of their mean size (0.35 eV without RPBE)", "signs": "agree"}, "formation_energy_eV": {"reaction": "H2O(g) + 2 CH4(g) + 3 HF(g) → CF3CHO* + 6 H2(g)", "rev-vdW-DF2": 3.21, "r²SCAN+rVV10": 3.23, "optB88-vdW": 3.06, "RPBE": 4.87, "range": "1.81 eV, 50% of their mean size (0.17 eV without RPBE)", "signs": "agree"}, "desorption": {"about": "Whole, by detailed balance with an ideal gas, assuming that every collision sticks with no barrier, on 15 sites a nm². It may react sooner. The adsorbate's atoms vibrate harmonically on a rigid slab, with imaginary modes and those under 50 cm⁻¹ raised to that, which understates the entropy of what is loosely bound.", "°C": [200, 300, 400], "rev-vdW-DF2_zero_point_change_on_adsorbing_eV": 0.03, "free_energy_of_adsorption_at_10_Pa_eV": {"rev-vdW-DF2": [-0.18, 0.1, 0.38], "r²SCAN+rVV10": [-0.53, -0.25, 0.04], "optB88-vdW": [-0.21, 0.08, 0.36]}, "log10_rate_constant_per_s": {"rev-vdW-DF2": [2.0, 4.8, 6.7], "r²SCAN+rVV10": [-1.8, 1.7, 4.1], "optB88-vdW": [1.7, 4.5, 6.5], "range": [3.8, 3.1, 2.6]}, "unbound_at_this_structure_or_too_weakly_bound_for_a_rate_in": ["RPBE"]}, "in_rev-vdW-DF2": {"bonded": "O to 2 Ru; C to 1 Ru", "bonds_to_the_slab_Å": {"O1–Ru(s)": [2.14, 2.17], "C2–Ru(s)": [2.13]}, "own_bonds_Å": {"O1–C2": 1.42, "C2–H3": 1.11, "C2–C4": 1.52, "C4–F5": 1.35, "C4–F6": 1.39, "C4–F7": 1.35}, "bader_charge_e": -0.77, "bader_charges_e": {"O1": -0.95, "C2": 0.34, "H3": 0.05, "C4": 1.68, "F5": -0.64, "F6": -0.64, "F7": -0.62}, "work_function_eV": {"clean": 5.3, "with_it": 5.44}, "d_band_centre_of_the_bonded_atoms_when_clean_eV": -1.46, "largest_move_of_a_slab_atom_Å": 0.06, "wavenumbers_cm-1": "49 60 66 139 172 239 275 381 448 474 535 587 659 780 894 978 1068 1102 1164 1299 2910", "poses_and_their_eV_above_it_on_the_structures_mesh": [["O to 2 Ru; C to 1 Ru", 0.0], ["O to 1 Ru; C to 2 Ru; H to 1 Ru", 0.17]], "structure_Å": "O1 0.00 0.00 1.73; C2 0.06 1.39 2.00; H3 1.02 1.64 2.49; C4 -1.02 1.83 2.97; F5 -0.82 3.11 3.34; F6 -2.32 1.76 2.47; F7 -1.05 1.07 4.09; Ru(s) -1.30 -0.21 0.03; Ru(s) 1.35 -0.20 0.04; Ru(s) 0.04 2.20 0.03"}, "run_times": ["a search for a fragment's poses with the learned potential PET-MAD (71 atoms): 457 s on 16 vCPUs (AMD EPYC).", "relaxations with a learned potential, and not DFT (71 atoms): 29 s on one shared H100.", "rev-vdW-DF2 relaxation of a slab, 6 runs (64 to 71 atoms): 29 to 308 s each on 16 vCPUs (AMD EPYC, Intel Xeon).", "rev-vdW-DF2 single point on a slab, with a search for lower electronic states, 3 runs (64 to 71 atoms): 18 to 570 s each on 16 vCPUs (AMD EPYC, Intel Xeon).", "r²SCAN+rVV10 single point on a slab, with a search for lower electronic states, 2 runs (64 to 71 atoms): 115 to 252 s each on 16 vCPUs (AMD EPYC).", "optB88-vdW single point on a slab, with a search for lower electronic states, 2 runs (64 to 71 atoms): 35 to 77 s each on 16 vCPUs (AMD EPYC, Intel Xeon).", "RPBE single point on a slab, with a search for lower electronic states, 2 runs (64 to 71 atoms): 31 to 100 s each on 16 vCPUs (AMD EPYC, Intel Xeon).", "rev-vdW-DF2 force constants of an adsorbate by finite differences in the DFT code, 2 runs (71 atoms): 395 to 614 s each on 16 vCPUs (AMD EPYC, Intel Xeon)."]}